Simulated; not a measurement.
{"formula": "HoAl3(BO3)4", "space_group": "R32", "property": "dielectric response", "method": {"name": "r²SCAN perturbation theory, at 0 K", "program": "our DFT code", "known_error": "In our tests against measurements, in r²SCAN, electronic permittivities of main-group and closed-shell compounds were typically 4% too high (65 crystals), and static ones under 20 were 4% off (85, mostly measured at room temperature); in oxides with 4f in the core, three electronic ones were within 7% and four static ones under 30 were 1 to 22% off."}, "notes": ["The indices and the reflectance, at normal incidence, hold well below the gap and above the vibrations, and the polarisability is by Clausius and Mossotti's relation. A single permittivity is a mean over directions, and the single index and the reflectance follow from the mean electronic permittivity. The principal indices are listed lowest first, and the birefringence is their spread.", "Tensors have x along a and y in the plane of a and b, and a Born tensor is that of the atom at its site's listed position, with a row for each direction of the field. An element's sites are numbered in the structure's order.", "The listed frequencies are harmonic, at Γ and transverse, with each degenerate set given once. Stability away from Γ wasn't calculated.", "The static permittivity is for a cell that keeps its shape, so it leaves out any part from a piezoelectric strain.", "The remaining notes are on the crystal's structure and ground state.", "Ho is calculated as trivalent, with its 4f electrons held in the core, so their moment and levels are left out. Its PAW file is pslibrary's, regenerated with an added f projector that was set by agreement with VASP.", "The gap in r²SCAN is usually too narrow, but the 4f levels that are left out, above all Pr's and Tb's, can really lie inside a wide gap, and make the real one narrower still."], "structure": {"cell": {"a": 9.276, "c": 7.208}, "sites": [["Ho", "3a", 0, 0, 0], ["Al", "9d", 0.5556, 0, 0], ["B", "3b", 0, 0, 0.5], ["B", "9e", 0.4433, 0, 0.5], ["O", "9e", 0.5916, 0, 0.5], ["O", "9e", 0.8512, 0, 0.5], ["O", "18f", 0.033, 0.2164, 0.1872]], "relaxed_in": "r²SCAN", "starting_structure": "a measured one from the Crystallography Open Database"}, "values": {"static_permittivity": 10.1, "electronic_permittivity": 3.08, "ionic_permittivity": 7.03, "refractive_index": 1.75, "principal_refractive_indices": [1.705, 1.778, 1.778], "birefringence": 0.073, "reflectance_below_the_gap": 0.075, "electronic_polarisability_Å3_per_formula_unit": 17.5, "static_permittivity_tensor": [[9.68, 0, 0], [0, 9.68, 0], [0, 0, 11.0]], "electronic_permittivity_tensor": [[3.16, 0, 0], [0, 3.16, 0], [0, 0, 2.91]], "born_charges_e": [{"site": "Ho", "mean": 3.78, "tensor": [[3.82, 0, 0], [0, 3.82, 0], [0, 0, 3.71]]}, {"site": "Al", "mean": 3.2, "tensor": [[3.18, 0, 0], [0, 3.26, 0.06], [0, 0.08, 3.17]]}, {"site": "B1", "mean": 2.27, "tensor": [[2.84, 0, 0], [0, 2.84, 0], [0, 0, 1.13]]}, {"site": "B2", "mean": 2.22, "tensor": [[2.5, 0, 0], [0, 2.94, 0.13], [0, -0.05, 1.2]]}, {"site": "O1", "mean": -1.85, "tensor": [[-2.5, 0, 0], [0, -1.62, -0.12], [0, -0.07, -1.43]]}, {"site": "O2", "mean": -1.82, "tensor": [[-2.58, 0, 0], [0, -1.43, -0.25], [0, -0.2, -1.45]]}, {"site": "O3", "mean": -1.88, "tensor": [[-2.46, 0.08, -0.11], [0.09, -1.64, -0.34], [-0.08, -0.35, -1.56]]}], "infrared_active_frequencies_cm-1": [72, 104, 220, 230, 240, 260, 294, 305, 327, 340, 376, 383, 399, 422, 460, 484, 493, 496, 533, 613, 666, 677, 679, 708, 758, 771, 996, 1264, 1299, 1332, 1349], "permittivity_that_each_adds": [1.36, 1.56, 0.0, 0.0, 0.03, 0.02, 0.29, 0.02, 0.05, 0.29, 0.38, 0.4, 0.03, 0.06, 0.13, 0.0, 0.07, 1.34, 0.05, 0.02, 0.02, 0.0, 0.29, 0.02, 0.04, 0.05, 0.01, 0.31, 0.05, 0.0, 0.14], "other_optical_frequencies_cm-1": [264, 394, 559, 674, 973, 1023, 1311], "highest_polar_longitudinal_frequency_cm-1": 1468}, "ground_state": {"method": "r²SCAN", "program": "our DFT code", "energy_above_hull_meV_per_atom": 0, "magnetic_order_without_4f_moments": "none"}, "notes_on_the_results": {"notes": ["Of the 7.03 that the ions add to the mean permittivity, 1.56 comes from the vibration at 104 cm⁻¹ (kinetic energy 56% Ho, 29% O and 10% Al), 1.36 from that at 72 cm⁻¹ (45% Ho and 44% O) and 1.34 from that at 496 cm⁻¹ (52% Al and 45% O). The polar vibrations' mean frequency, weighted by what each adds and taken over inverse squares, is 128 cm⁻¹.", "The lowest optical vibration's kinetic energy is 45% Ho and 44% O, and the highest one's 72% B and 28% O."]}, "run_times": {"this_property": ["Our DFT code, r²SCAN DFPT Γ-point phonons, permittivity and Born charges with their ground state (20 atoms, 4×4×4 k-mesh): 4.5 min on 16 vCPUs (AMD EPYC)."]}}